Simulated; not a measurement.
{"formula": "Ca2GaSbSe5", "space_group": "Cmc2_1", "property": "Bader charges", "method": {"name": "r²SCAN+rVV10, with Bader's analysis of the density", "program": "our DFT code", "known_error": "In our tests on over 100 crystals, our DFT code's and VASP's mean charges of an element differed by 0.01 e in the median, and by about 0.3 e at most, in perchlorates, where our DFT code's match a calculation with all the electrons."}, "notes": ["Sites are numbered by element in the order of the structure's list, and are given only where an element's atoms differ by 0.05 e or more.", "A Bader charge is not an oxidation state: in a salt it's usually smaller, and in an alloy it also counts how the atoms share the space.", "Our own script averages the atoms' charges, and gives any maximum of the density on a bond between two like atoms of a non-metal or metalloid to those atoms.", "The values leave out spin–orbit coupling.", "The remaining notes are on the crystal's structure and ground state.", "Without spin–orbit coupling, a narrow gap in r²SCAN+rVV10 of a compound of Sb, Te, Hg or Tl can be too wide as well as too narrow."], "values": {"mean_charges_e": {"Ca": 1.53, "Ga": 1.02, "Sb": 1.05, "Se": -1.03}, "charges_of_unlike_sites_e": {"Se1": -0.85, "Se2": -0.99, "Se3": -0.96, "Se4": -1.17, "Se5": -1.16}, "mean_basin_volumes_Å3": {"Ca": 14.5, "Ga": 13.8, "Sb": 21.6, "Se": 31.9}}, "structure": {"cell": {"a": 3.979, "b": 17.992, "c": 12.521}, "sites": [["Ca", "4a", 0, 0.1117, 0], ["Ca", "4a", 0, 0.124, 0.3552], ["Ga", "4a", 0, 0.4458, 0.2534], ["Sb", "4a", 0, 0.2074, 0.6519], ["Se", "4a", 0, 0.0332, 0.6443], ["Se", "4a", 0, 0.2839, 0.9967], ["Se", "4a", 0, 0.3193, 0.3225], ["Se", "4a", 0, 0.3543, 0.6759], ["Se", "4a", 0, 0.4915, 0.9184]], "relaxed_in": "r²SCAN+rVV10", "starting_structure": "a calculated one from the Alexandria database"}, "ground_state": {"method": "r²SCAN+rVV10", "program": "our DFT code", "energy_above_hull_meV_per_atom": 43, "magnetic_order": "none"}, "run_times": {"this_property": ["Our DFT code, r²SCAN+rVV10 single point with Bader charges (18 atoms, 120 k-points): 26 s on 16 vCPUs (AMD EPYC)."]}}